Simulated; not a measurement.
{"series": "added H, on bare Al(100)", "what_changes": "the coverage", "about": "These values are gathered from the members' own records, and the series may have further members that aren't given here. A pair of members is compared in the methods that have both. The methods disagree on it if two put it in opposite orders, each by more than any stated margin, and it's otherwise too close to tell if one is within that margin. Signs are counted likewise. A percentage is null where the mean size is within the margin. Agreement between methods doesn't show that they're right.", "quantities": [{"quantity": "the mean energy of 1/2 H₂(g) → H(surface), in eV", "methods_and_checks": ["r²SCAN+rVV10, on the lowest structures that a search on learned potentials and DFT's relaxations found. A mean or a change counts from the starting surface. RPBE and rev-vdW-DF2 are single points on the r²SCAN+rVV10 structures and lattice, and of those only rev-vdW-DF2 has dispersion. The cell keeps the untreated lattice, so a modified layer can be strained. Energies have no zero-point, thermal or spin–orbit terms, and none is a barrier. Against measurements, r²SCAN+rVV10 overbound atoms on metals by a mean 12% of their bonds (28% for halogens), where RPBE erred by 5%, and its shifts of levels were off by 38%. Both missed our marks."], "members": [{"member": "0.8 per nm², or 1/16 for each (1×1) cell of the unreconstructed face", "note": "The added atoms lie on the surface, and break none of its back bonds.", "r²SCAN+rVV10": 0.04, "RPBE": 0.21, "rev-vdW-DF2": 0.08}, {"member": "3.1 per nm², or 1/4 for each (1×1) cell of the unreconstructed face", "note": "The added atoms lie on the surface, and break none of its back bonds.", "r²SCAN+rVV10": -0.02, "RPBE": 0.16, "rev-vdW-DF2": 0.04}, {"member": "6.3 per nm², or 1/2 for each (1×1) cell of the unreconstructed face", "note": "The added atoms lie on the surface, and break none of its back bonds.", "r²SCAN+rVV10": -0.04, "RPBE": 0.15, "rev-vdW-DF2": 0.03}, {"member": "9.4 per nm², or 3/4 for each (1×1) cell of the unreconstructed face", "note": "The added atoms lie on the surface, and break none of its back bonds.", "r²SCAN+rVV10": -0.05, "RPBE": 0.14, "rev-vdW-DF2": 0.02}, {"member": "12.6 per nm², or 1 for each (1×1) cell of the unreconstructed face", "note": "The added atoms lie on the surface, and break none of its back bonds.", "r²SCAN+rVV10": -0.06, "RPBE": 0.14, "rev-vdW-DF2": 0.01}, {"member": "18.9 per nm², or 3/2 for each (1×1) cell of the unreconstructed face", "note": "The added atoms lie on the surface, and break none of its back bonds.", "r²SCAN+rVV10": -0.04, "RPBE": 0.16, "rev-vdW-DF2": 0.03}, {"member": "25.1 per nm², or 2 for each (1×1) cell of the unreconstructed face", "note": "Back bonds broken in the cell: 22. Added atoms that lie beneath a neighbour: 7. Atoms other than H, N, O, S and halogens that lie over 1.2 Å from the starting places that they best match: 5 Al (up to 2.8 Å; 1 lifted by over 1.5 Å, and at most 2.8).", "r²SCAN+rVV10": -0.02, "RPBE": 0.15, "rev-vdW-DF2": 0.02}], "agreement": {"margin": 0.03, "all methods": {"on_each_member's_sign": {"agree": 1, "disagree": 4, "too_close_to_tell": 2}, "on_each_pair's_order": {"agree": 6, "disagree": 0, "too_close_to_tell": 15}}, "RPBE against r²SCAN+rVV10": {"on_each_member's_sign": {"agree": 1, "disagree": 4, "too_close_to_tell": 2}, "on_each_pair's_order": {"agree": 6, "disagree": 0, "too_close_to_tell": 15}, "mean_difference": 0.186, "mean_absolute_difference_as_percent_of_the_mean_size": 481.5, "mean_absolute_difference_in_changes_between_members_as_percent_of_their_mean_size": 42.1}, "rev-vdW-DF2 against r²SCAN+rVV10": {"on_each_member's_sign": {"agree": 1, "disagree": 0, "too_close_to_tell": 6}, "on_each_pair's_order": {"agree": 6, "disagree": 0, "too_close_to_tell": 15}, "mean_difference": 0.06, "mean_absolute_difference_as_percent_of_the_mean_size": 155.6, "mean_absolute_difference_in_changes_between_members_as_percent_of_their_mean_size": 42.1}}}, {"quantity": "the change of the work function, in eV", "methods_and_checks": [{"for": ["0.8 per nm², or 1/16 for each (1×1) cell of the unreconstructed face", "3.1 per nm², or 1/4 for each (1×1) cell of the unreconstructed face", "6.3 per nm², or 1/2 for each (1×1) cell of the unreconstructed face", "9.4 per nm², or 3/4 for each (1×1) cell of the unreconstructed face", "12.6 per nm², or 1 for each (1×1) cell of the unreconstructed face", "18.9 per nm², or 3/2 for each (1×1) cell of the unreconstructed face"], "about": "r²SCAN+rVV10, on the lowest structures that a search on learned potentials and DFT's relaxations found. A mean or a change counts from the starting surface. RPBE and rev-vdW-DF2 are single points on the r²SCAN+rVV10 structures and lattice, and of those only rev-vdW-DF2 has dispersion. The cell keeps the untreated lattice, so a modified layer can be strained. Energies have no zero-point, thermal or spin–orbit terms, and none is a barrier. Against measurements, r²SCAN+rVV10 overbound atoms on metals by a mean 12% of their bonds (28% for halogens), where RPBE erred by 5%, and its shifts of levels were off by 38%. Both missed our marks."}, {"for": ["25.1 per nm², or 2 for each (1×1) cell of the unreconstructed face"], "about": "r²SCAN+rVV10, on the lowest structures that a search on learned potentials and DFT's relaxations found. A mean or a change counts from the starting surface. RPBE and rev-vdW-DF2 are single points on the r²SCAN+rVV10 structures and lattice, and of those only rev-vdW-DF2 has dispersion. The cell keeps the untreated lattice, so a modified layer can be strained. Energies have no zero-point, thermal or spin–orbit terms, and none is a barrier. Against measurements, r²SCAN+rVV10 overbound atoms on metals by a mean 12% of their bonds (28% for halogens), where RPBE erred by 5%, and its shifts of levels were off by 38%. Both missed our marks. A rebuilt layer's shift of levels depends on the structure that its search ended in, which all the methods share. In 76 such layers a second search moved it by a mean 22% (0.24 eV) in r²SCAN+rVV10, and by up to 2 eV, with a change of sign. It moved 78 plain overlayers' shifts by a mean 4%, and seven of those by 0.05 to 0.5 eV."}], "members": [{"member": "0.8 per nm², or 1/16 for each (1×1) cell of the unreconstructed face", "r²SCAN+rVV10": -0.01, "RPBE": -0.01, "rev-vdW-DF2": -0.01}, {"member": "3.1 per nm², or 1/4 for each (1×1) cell of the unreconstructed face", "r²SCAN+rVV10": -0.06, "RPBE": -0.05, "rev-vdW-DF2": -0.04}, {"member": "6.3 per nm², or 1/2 for each (1×1) cell of the unreconstructed face", "r²SCAN+rVV10": -0.11, "RPBE": -0.08, "rev-vdW-DF2": -0.07}, {"member": "9.4 per nm², or 3/4 for each (1×1) cell of the unreconstructed face", "r²SCAN+rVV10": -0.13, "RPBE": -0.1, "rev-vdW-DF2": -0.08}, {"member": "12.6 per nm², or 1 for each (1×1) cell of the unreconstructed face", "r²SCAN+rVV10": -0.17, "RPBE": -0.13, "rev-vdW-DF2": -0.1}, {"member": "18.9 per nm², or 3/2 for each (1×1) cell of the unreconstructed face", "r²SCAN+rVV10": -0.2, "RPBE": -0.15, "rev-vdW-DF2": -0.11}, {"member": "25.1 per nm², or 2 for each (1×1) cell of the unreconstructed face", "r²SCAN+rVV10": -0.05, "RPBE": 0.02, "rev-vdW-DF2": 0.05}], "agreement": {"margin": 0.03, "all methods": {"on_each_member's_sign": {"agree": 5, "disagree": 1, "too_close_to_tell": 1}, "on_each_pair's_order": {"agree": 12, "disagree": 1, "too_close_to_tell": 8}}, "RPBE against r²SCAN+rVV10": {"on_each_member's_sign": {"agree": 5, "disagree": 0, "too_close_to_tell": 2}, "on_each_pair's_order": {"agree": 15, "disagree": 0, "too_close_to_tell": 6}, "mean_difference": 0.0329, "mean_absolute_difference_as_percent_of_the_mean_size": 31.5, "mean_absolute_difference_in_changes_between_members_as_percent_of_their_mean_size": 34.1}, "rev-vdW-DF2 against r²SCAN+rVV10": {"on_each_member's_sign": {"agree": 5, "disagree": 1, "too_close_to_tell": 1}, "on_each_pair's_order": {"agree": 12, "disagree": 1, "too_close_to_tell": 8}, "mean_difference": 0.0529, "mean_absolute_difference_as_percent_of_the_mean_size": 50.7, "mean_absolute_difference_in_changes_between_members_as_percent_of_their_mean_size": 53.4}}}, {"quantity": "the energy to take off Al(g), in eV", "methods_and_checks": ["r²SCAN+rVV10. Each value is one local removal from the lowest structure that a search found, with ligands from within 5 Å. What stays behind was only relaxed, so a value is an upper bound, and can jump by several eV between members with the atom that was within reach and how well its hole heals. All the methods share those structures, so their agreement doesn't make such a jump a trend in etching. None has been checked against a measurement. RPBE and rev-vdW-DF2 are single points on the r²SCAN+rVV10 structures and lattice, and of those only rev-vdW-DF2 has dispersion. The cell keeps the untreated lattice, so a modified layer can be strained. Energies have no zero-point, thermal or spin–orbit terms, and none is a barrier."], "members": [{"member": "0.8 per nm², or 1/16 for each (1×1) cell of the unreconstructed face", "note": "Bonds cut: 8 Al–Al and 1 Al–H.", "r²SCAN+rVV10": 4.22, "RPBE": 3.54, "rev-vdW-DF2": 3.73}, {"member": "3.1 per nm², or 1/4 for each (1×1) cell of the unreconstructed face", "note": "Bonds cut: 8 Al–Al and 1 Al–H.", "r²SCAN+rVV10": 4.44, "RPBE": 3.71, "rev-vdW-DF2": 3.88}, {"member": "6.3 per nm², or 1/2 for each (1×1) cell of the unreconstructed face", "note": "Bonds cut: 8 Al–Al and 1 Al–H.", "r²SCAN+rVV10": 4.41, "RPBE": 3.67, "rev-vdW-DF2": 3.85}, {"member": "9.4 per nm², or 3/4 for each (1×1) cell of the unreconstructed face", "note": "Bonds cut: 8 Al–Al and 2 Al–H.", "r²SCAN+rVV10": 4.5, "RPBE": 3.71, "rev-vdW-DF2": 3.92}, {"member": "12.6 per nm², or 1 for each (1×1) cell of the unreconstructed face", "note": "Bonds cut: 8 Al–Al and 3 Al–H.", "r²SCAN+rVV10": 4.49, "RPBE": 3.74, "rev-vdW-DF2": 3.99}, {"member": "18.9 per nm², or 3/2 for each (1×1) cell of the unreconstructed face", "note": "Bonds cut: 7 Al–Al and 3 Al–H.", "r²SCAN+rVV10": 4.28, "RPBE": 3.25, "rev-vdW-DF2": 3.44}], "agreement": {"margin": 0.03, "all methods": {"on_each_member's_sign": {"agree": 6, "disagree": 0}, "on_each_pair's_order": {"agree": 10, "disagree": 1, "too_close_to_tell": 4}}, "RPBE against r²SCAN+rVV10": {"on_each_member's_sign": {"agree": 6, "disagree": 0}, "on_each_pair's_order": {"agree": 10, "disagree": 1, "too_close_to_tell": 4}, "mean_difference": -0.787, "mean_absolute_difference_as_percent_of_the_mean_size": 17.9, "mean_absolute_difference_in_changes_between_members_as_percent_of_their_mean_size": 94.2}, "rev-vdW-DF2 against r²SCAN+rVV10": {"on_each_member's_sign": {"agree": 6, "disagree": 0}, "on_each_pair's_order": {"agree": 12, "disagree": 1, "too_close_to_tell": 2}, "mean_difference": -0.588, "mean_absolute_difference_as_percent_of_the_mean_size": 13.4, "mean_absolute_difference_in_changes_between_members_as_percent_of_their_mean_size": 96.6}}}, {"quantity": "the energy to take off AlH₃(g), in eV", "methods_and_checks": ["r²SCAN+rVV10. Each value is one local removal from the lowest structure that a search found, with ligands from within 5 Å. What stays behind was only relaxed, so a value is an upper bound, and can jump by several eV between members with the atom that was within reach and how well its hole heals. All the methods share those structures, so their agreement doesn't make such a jump a trend in etching. None has been checked against a measurement. RPBE and rev-vdW-DF2 are single points on the r²SCAN+rVV10 structures and lattice, and of those only rev-vdW-DF2 has dispersion. The cell keeps the untreated lattice, so a modified layer can be strained. Energies have no zero-point, thermal or spin–orbit terms, and none is a barrier."], "members": [{"member": "3.1 per nm², or 1/4 for each (1×1) cell of the unreconstructed face", "note": "Bonds cut: 8 Al–Al and 5 Al–H. It had 1 of its 3 ligands, and took 2 from other atoms.", "r²SCAN+rVV10": 2.12, "RPBE": 1.25, "rev-vdW-DF2": 1.67}, {"member": "6.3 per nm², or 1/2 for each (1×1) cell of the unreconstructed face", "note": "Bonds cut: 4 Al–H and 8 Al–Al. It had 2 of its 3 ligands, and took 1 from other atoms.", "r²SCAN+rVV10": 2.1, "RPBE": 1.15, "rev-vdW-DF2": 1.63}, {"member": "9.4 per nm², or 3/4 for each (1×1) cell of the unreconstructed face", "note": "Bonds cut: 8 Al–Al and 6 Al–H. It had none of its 3 ligands, and took 3 from other atoms.", "r²SCAN+rVV10": 2.14, "RPBE": 1.14, "rev-vdW-DF2": 1.62}, {"member": "12.6 per nm², or 1 for each (1×1) cell of the unreconstructed face", "note": "Bonds cut: 8 Al–Al and 4 Al–H. It had 2 of its 3 ligands, and took 1 from other atoms.", "r²SCAN+rVV10": 2.04, "RPBE": 1.08, "rev-vdW-DF2": 1.62}, {"member": "18.9 per nm², or 3/2 for each (1×1) cell of the unreconstructed face", "note": "Bonds cut: 7 Al–Al and 3 Al–H. It had 3 of its 3 ligands already.", "r²SCAN+rVV10": 1.97, "RPBE": 0.97, "rev-vdW-DF2": 1.53}, {"member": "25.1 per nm², or 2 for each (1×1) cell of the unreconstructed face", "note": "Bonds cut: 1 Al–Al and 4 Al–H. It had 3 of its 3 ligands already.", "r²SCAN+rVV10": 1.84, "RPBE": 1.13, "rev-vdW-DF2": 1.64}], "agreement": {"margin": 0.03, "all methods": {"on_each_member's_sign": {"agree": 6, "disagree": 0}, "on_each_pair's_order": {"agree": 5, "disagree": 2, "too_close_to_tell": 8}}, "RPBE against r²SCAN+rVV10": {"on_each_member's_sign": {"agree": 6, "disagree": 0}, "on_each_pair's_order": {"agree": 8, "disagree": 2, "too_close_to_tell": 5}, "mean_difference": -0.915, "mean_absolute_difference_as_percent_of_the_mean_size": 45.0, "mean_absolute_difference_in_changes_between_members_as_percent_of_their_mean_size": 92.0}, "rev-vdW-DF2 against r²SCAN+rVV10": {"on_each_member's_sign": {"agree": 6, "disagree": 0}, "on_each_pair's_order": {"agree": 5, "disagree": 1, "too_close_to_tell": 9}, "mean_difference": -0.417, "mean_absolute_difference_as_percent_of_the_mean_size": 20.5, "mean_absolute_difference_in_changes_between_members_as_percent_of_their_mean_size": 87.6}}}]}